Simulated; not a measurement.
{"formula": "Mg2Zr4CN", "space_group": "P-3m1", "property": "relaxed structure and formation energy", "method": {"name": "r²SCAN", "program": "dft", "known_error": "On alloys and other crystals with few anions or none in our tests, it missed measured formation enthalpies by 0.05 eV per atom and volumes by 1.5% on average. Its competing phases and elements may have used any of our builds. Put on one zero, their energies agreed within 0.13 meV per atom in nine of ten, but about one magnetic run in fifty ended in another state."}, "notes": ["A learned potential took the relaxation's first steps, and DFT finished it. No distortion of lower symmetry was looked for, except any that an order of spins or orbitals brings, so the crystal may be unstable against one.", "The hull is built from a list of measured and predicted phases of these elements, in the same method. Most of those were relaxed by a learned potential and then loosely by DFT, which in a few left the potential's cell as it was.", "In our tests the cohesive energies of 22 transition metals missed by 0.4 eV per atom on average, and a compound carries its elements' errors in proportion.", "The states at the Fermi level are averaged over about 0.1 eV.", "A label such as Zr1 counts that element's sites, in the structure's order.", "Our list of phases has no other structure of this formula, so none was compared."], "structure": {"cell": {"a": 3.318, "c": 15.654}, "sites": [["Mg", "2d", "1/3", "2/3", 0.2531], ["Zr", "2d", "1/3", "2/3", 0.5772], ["Zr", "2d", "1/3", "2/3", 0.9203], ["C", "1a", 0, 0, 0], ["N", "1b", 0, 0, 0.5]], "relaxed_in": "r²SCAN", "before_relaxation": {"source": "a calculated one from the Open Quantum Materials Database", "space_group": "P-3m1", "cell": {"a": 3.327, "c": 15.532}, "sites": [["Mg", "2d", "1/3", "2/3", 0.2528], ["Zr", "2d", "1/3", "2/3", 0.5781], ["Zr", "2d", "1/3", "2/3", 0.9196], ["C", "1a", 0, 0, 0], ["N", "1b", 0, 0, 0.5]]}}, "values": {"formation_energy_eV_per_atom": -0.754, "energy_above_hull_meV_per_atom": 54, "cohesive_energy_eV_per_atom": 5.58, "band_gap_eV": 0.0, "states_at_fermi_level_per_eV_per_atom": 0.6, "unenhanced_sommerfeld_coefficient_mJ_per_K2_per_mol_of_atoms": 1.42, "density_g_per_cm3": 4.89, "volume_Å3_per_atom": 18.66, "magnetic_order": "none", "dimensions_of_bonding": 3, "is_polar": false, "nearest_neighbours_Å": {"Zr–N": 2.27, "Zr–C": 2.29, "Mg–Zr": 3.27}, "neighbours": {"Mg": "6 Zr (3 at 3.27 and 3 at 3.32 Å) and 6 Mg at 3.32 Å [anticuboctahedron]", "Zr1": "3 N at 2.27 Å, 9 Zr (3 at 3.09 and 6 at 3.32 Å) and 3 Mg at 3.27 Å", "Zr2": "3 C at 2.29 Å, 9 Zr (3 at 3.14 and 6 at 3.32 Å) and 3 Mg at 3.32 Å", "C": "6 Zr at 2.29 Å [CZr₆ octahedron, angles 87 to 93°]", "N": "6 Zr at 2.27 Å [NZr₆ octahedron, angles 86 to 94°]"}, "lowest_mixture_of_other_formulas": [{"formula": "Zr3CN", "space_group": "C2/m", "share_of_atoms": 0.625, "formation_energy_eV_per_atom": -1.285, "structure_is_from": "our own calculations"}, {"formula": "MgZr", "space_group": "P4/nmm", "share_of_atoms": 0.25, "formation_energy_eV_per_atom": -0.023, "structure_is_from": "OQMD"}, {"formula": "Mg", "share_of_atoms": 0.125}], "energy_above_that_mixture_meV_per_atom": 54}, "notes_on_the_results": {"notes": ["Through its 3 N, Zr1 shares edges with 3 Zr, and corners with 9 Zr (Zr–N–Zr 94 to 180°). Through its 3 C, Zr2 shares edges with 3 Zr, and corners with 9 Zr (Zr–C–Zr 93 to 180°). That count leaves out Mg.", "The formation energy is relative to hcp Mg, ω-Zr (lower in r²SCAN than its usual form), graphite and N₂ molecules.", "No lower state came from starting with parallel or opposed spins."]}, "run_times": {"relaxation_and_ground_state": ["The learned potential PET-MAD, first guess at the structure, which DFT may not use (8 atoms): 12 s on 4 vCPUs (AMD EPYC).", "r²SCAN single point, 8 runs (8 atoms): from 4 s (324 k-points, light settings) to 20 s (900 k-points) on 4 vCPUs, summing to 74 s.", "r²SCAN single point, 3 runs (16 atoms, spin-polarised, light settings): from 6 s to 17 s (both of those: 144 k-points) on 16 vCPUs, summing to 34 s.", "r²SCAN relaxation (8 atoms, 288 k-points, 5 steps): 10 s on 4 vCPUs (AMD EPYC).", "r²SCAN single point with band energies (8 atoms, 288 k-points, bands at 182 k-points): 11 s on 16 vCPUs (Intel Xeon).", "Together these used 18 vCPU-minutes."]}}